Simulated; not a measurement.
{"formula": "BaCa2Y6O12", "space_group": "P-6", "property": "Raman spectrum", "method": {"name": "harmonic modes at Γ, from force constants, Born charges and Raman tensors by perturbation theory in r²SCAN, with Placzek's formula for a powder's areas at 532 nm and 300 K, off resonance", "program": "The DFT code, with our own scripts for the modes, their symmetries and their areas", "known_error": "In our tests on 40 insulators, half of 110 measured Raman lines were met within 1.4%, and nine in ten within 7%; the line of largest area was the one that is measured strongest in 8 of 10 crystals (whose spectra we took from memory), and no efficiency was set against a measured one."}, "notes": ["Strongest means of largest area. Widths aren't calculated, and a narrow line may stand taller.", "Only a few kinds of bond are examined in naming a mode's motion, so it may also stretch others.", "The remaining notes are on the crystal's structure and ground state.", "The gap in r²SCAN is typically 20 to 30% too narrow, by our tests."], "structure": {"cell": {"a": 10.207, "c": 3.379}, "sites": [["Ba", "1a", 0, 0, 0], ["Ca", "1c", "1/3", "2/3", 0], ["Ca", "1f", "2/3", "1/3", 0.5], ["Y", "3j", 0.0008, 0.3481, 0], ["Y", "3k", 0.3471, 0.3467, 0.5], ["O", "3j", 0.1125, 0.8051, 0], ["O", "3j", 0.5288, 0.3922, 0], ["O", "3k", 0.1315, 0.5261, 0.5], ["O", "3k", 0.2777, 0.0985, 0.5]], "relaxed_in": "r²SCAN", "starting_structure": "a calculated one from the Materials Project"}, "values": {"lines_allowed_by_symmetry": 32, "strongest_line_cm-1": 165, "strongest_line_percent_of_area": 21, "strongest_line_efficiency_1e-9_per_cm_per_sr": 53, "total_efficiency_1e-9_per_cm_per_sr": 250, "lines": [{"frequency_cm-1": 86, "symmetry": "E′", "area_percent_of_strongest": 11, "kinetic_energy_and_motion": "Ba 48%, Y 32%"}, {"frequency_cm-1": 98, "symmetry": "E″", "area_percent_of_strongest": 3, "kinetic_energy_and_motion": "Y 88%"}, {"frequency_cm-1": 110, "symmetry": "A′", "area_percent_of_strongest": 22, "kinetic_energy_and_motion": "Y 90%"}, {"frequency_cm-1": 112, "symmetry": "E″", "area_percent_of_strongest": 23, "kinetic_energy_and_motion": "Y 89%"}, {"frequency_cm-1": 116, "symmetry": "E′", "area_percent_of_strongest": 7, "kinetic_energy_and_motion": "O 42%, Ba 26%, Y 23%"}, {"frequency_cm-1": 117, "symmetry": "A′", "area_percent_of_strongest": "<1", "kinetic_energy_and_motion": "Y 85%, O 15%"}, {"frequency_cm-1": 134, "symmetry": "E′", "area_percent_of_strongest": 7, "kinetic_energy_and_motion": "Y 50%, Ca 38%"}, {"frequency_cm-1": 165, "symmetry": "E′", "area_percent_of_strongest": 100, "kinetic_energy_and_motion": "O 63%, Y 25%"}, {"frequency_cm-1": 173, "symmetry": "A′", "area_percent_of_strongest": 12, "kinetic_energy_and_motion": "O 95%"}, {"frequency_cm-1": 212, "symmetry": "A′", "area_percent_of_strongest": 1, "kinetic_energy_and_motion": "Y 81%, O 19%"}, {"frequency_cm-1": 222, "symmetry": "A′", "area_percent_of_strongest": 1, "kinetic_energy_and_motion": "Y 74%, O 26%"}, {"frequency_cm-1": 233, "symmetry": "E′", "area_percent_of_strongest": 17, "kinetic_energy_and_motion": "Y 62%, Ca 29%"}, {"frequency_cm-1": 243, "symmetry": "E′", "area_percent_of_strongest": 3, "kinetic_energy_and_motion": "Ca 53%, Y 27%, O 19%"}, {"frequency_cm-1": 259, "symmetry": "E″", "area_percent_of_strongest": 2, "kinetic_energy_and_motion": "O 93%; stretches Y–O"}, {"frequency_cm-1": 286, "symmetry": "E′", "area_percent_of_strongest": 12, "kinetic_energy_and_motion": "O 45%, Y 40%"}, {"frequency_cm-1": 289, "symmetry": "E′", "area_percent_of_strongest": 46, "kinetic_energy_and_motion": "Y 45%, O 42%"}, {"frequency_cm-1": 295, "symmetry": "E″", "area_percent_of_strongest": 38, "kinetic_energy_and_motion": "O 95%; stretches Y–O"}, {"frequency_cm-1": 304, "symmetry": "E′", "area_percent_of_strongest": 3, "kinetic_energy_and_motion": "O 74%, Y 21%; stretches Y–O"}, {"frequency_cm-1": 325, "symmetry": "A′", "area_percent_of_strongest": 2, "kinetic_energy_and_motion": "O 86%; stretches Y–O"}, {"frequency_cm-1": 347, "symmetry": "E′", "area_percent_of_strongest": "<1", "kinetic_energy_and_motion": "O 90%; stretches Y–O"}, {"frequency_cm-1": 354, "symmetry": "A′", "area_percent_of_strongest": 4, "kinetic_energy_and_motion": "O 95%; stretches Y–O"}, {"frequency_cm-1": 362, "symmetry": "E″", "area_percent_of_strongest": 26, "kinetic_energy_and_motion": "O 96%; stretches Y–O"}, {"frequency_cm-1": 391, "symmetry": "A′", "area_percent_of_strongest": 34, "kinetic_energy_and_motion": "O 85%"}, {"frequency_cm-1": 422, "symmetry": "E′", "area_percent_of_strongest": 4, "kinetic_energy_and_motion": "O 95%; stretches Y–O"}, {"frequency_cm-1": 428, "symmetry": "E″", "area_percent_of_strongest": 35, "kinetic_energy_and_motion": "O 93%; stretches Y–O"}, {"frequency_cm-1": 433, "symmetry": "E′", "area_percent_of_strongest": 11, "kinetic_energy_and_motion": "O 97%; stretches Y–O"}, {"frequency_cm-1": 474, "symmetry": "A′", "area_percent_of_strongest": 26, "kinetic_energy_and_motion": "O 88%; stretches Y–O"}, {"frequency_cm-1": 491, "symmetry": "A′", "area_percent_of_strongest": 12, "kinetic_energy_and_motion": "O 94%; stretches Y–O"}, {"frequency_cm-1": 505, "symmetry": "A′", "area_percent_of_strongest": "<1", "kinetic_energy_and_motion": "O 87%; stretches Y–O"}, {"frequency_cm-1": 557, "symmetry": "E′", "area_percent_of_strongest": "<1", "kinetic_energy_and_motion": "O 92%; stretches Y–O"}, {"frequency_cm-1": 596, "symmetry": "A′", "area_percent_of_strongest": 3, "kinetic_energy_and_motion": "O 99%; stretches Y–O"}, {"frequency_cm-1": 620, "symmetry": "E′", "area_percent_of_strongest": 2, "kinetic_energy_and_motion": "O 93%; stretches Y–O"}], "optical_modes_by_where_symmetry_allows_them": {"Raman": "12A′ + 6E″", "infrared": "8A″", "Raman and infrared": "14E′"}, "mean_electronic_permittivity": 3.92}, "ground_state": {"method": "r²SCAN", "program": "dft", "energy_above_hull_meV_per_atom": 39, "magnetic_order": "none"}, "notes_on_the_results": {"notes": ["For the three strongest lines, the sites with at least 15% of the kinetic energy are: O1 (37%) and O4 (23%) in the E′ line at 165 cm⁻¹; Y1 (37%) and O2 (19%) in the E′ line at 289 cm⁻¹; O3 (49%) and O2 (29%) in the E″ line at 295 cm⁻¹. An element's sites are numbered in the structure's order.", "Polar modes are given at their transverse frequencies, with only the Raman area that is scattered within about 15 cm⁻¹ of those. Their longitudinal and oblique waves scatter at other frequencies, up to 633 cm⁻¹, and are left out of the lines, the total and the shares.", "A separate calculation of its harmonic spectrum, by frozen waves, found no imaginary mode at its own wavevectors."]}, "run_times": {"this_property": ["r²SCAN DFPT Γ-point phonons, permittivity and Born charges with their ground state (21 atoms, 63 k-points, further k-points of its own for the field's response): 92 s on 16 vCPUs (Intel Xeon).", "r²SCAN DFPT Raman tensors and χ⁽²⁾ with their ground state (21 atoms, 20 k-points, 72-point k-mesh for the density and further k-points of its own for the field's response): 2.1 min on 16 vCPUs (Intel Xeon).", "Together these used 58 vCPU-minutes."]}}